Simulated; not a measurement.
{"formula": "Sr4ZnIr3O12", "space_group": "P-1", "property": "relaxed structure and formation energy", "method": {"name": "r²SCAN", "program": "our DFT code", "known_error": "On oxides and halides in our tests, it missed measured formation enthalpies by 0.07 eV per atom and volumes by 1% on average. Its competing phases and elements may have used any of our builds. Put on one zero, their energies agreed within 0.13 meV per atom in nine of ten, but about one magnetic run in fifty ended in another state."}, "notes": ["A learned potential took the relaxation's first steps, and DFT finished it. No distortion of lower symmetry was looked for, except any that an order of spins or orbitals brings, so the crystal may be unstable against one.", "The values with spin–orbit coupling rest on a further run, with no atom moved and the spins started along c. All the others leave it out. In our tests on six compounds, our DFT code and VASP differed by 0.01 eV per atom on average in the coupling's effect on the formation energy.", "The hull is built from a list of measured and predicted phases of these elements, in the same method. Most of those were relaxed by a learned potential and then loosely by DFT, which in a few left the potential's cell as it was.", "In our tests the cohesive energies of 22 transition metals missed by 0.4 eV per atom on average, and a compound carries its elements' errors in proportion.", "A label such as Sr1 counts that element's sites, in the structure's order.", "The formation energy is relative to fcc Sr (ferromagnetic in r²SCAN, unlike the real metal; the moments lower that metal by about 8 meV per Sr atom), hcp Zn, fcc Ir and O₂ molecules.", "Our list of phases has no other structure of this formula, so none was compared.", "Without a U, r²SCAN can turn an insulating oxide or halide with moments into a metal.", "The magnetic orders were compared without spin–orbit coupling, which is strong on Ir, and can change which is lowest.", "r²SCAN can give a metal moments that are too large, or that the real one lacks, and can choose the wrong order."], "caution": "Some of these results are doubtful; see the notes after them.", "values": {"formation_energy_eV_per_atom": -1.903, "energy_above_hull_meV_per_atom": 25, "cohesive_energy_eV_per_atom": 5.11, "band_gap_eV": 0.0, "states_at_fermi_level_per_eV_per_atom": 0.15, "unenhanced_sommerfeld_coefficient_mJ_per_K2_per_mol_of_atoms": 0.35, "density_g_per_cm3": 7.99, "volume_Å3_per_atom": 12.3, "magnetic_order": "ferromagnetic", "kind_of_order_is_decided_in_this_method": true, "net_moment_μB_per_formula_unit": 5.0, "formation_energy_with_spin_orbit_eV_per_atom": -1.92, "band_gap_with_spin_orbit_eV": 0.0, "states_at_fermi_level_with_spin_orbit_per_eV_per_atom": 0.36, "dimensions_of_bonding": 3, "is_polar": false, "nearest_neighbours_Å": {"Ir–O": 1.92, "Zn–O": 2.05, "Sr–O": 2.45}, "neighbours": {"Sr1 and Sr2": "11 O at 2.45 to 3.13 Å [1 more O at 3.35 to 3.41 Å]", "Zn": "6 O at 2.05 Å [ZnO₆ octahedron]", "Ir1": "6 O (2 at 1.92 and 4 at 2.03 Å) [IrO₆ octahedron]", "Ir2": "6 O (4 at 1.94 and 2 at 1.98 Å) [IrO₆ octahedron]", "Ir3": "6 O (2 at 2.00 and 4 at 2.05 Å) [IrO₆ octahedron]", "O1, O3 and O4": "1 Ir at 1.92 to 1.94 Å, 1 Zn at 2.05 Å (Ir–O–Zn 164 to 167°) and 4 Sr at 2.52 to 3.11 Å", "O2, O5 and O6": "2 Ir at 1.98 to 2.05 Å (152 to 160° apart) and 3 Sr at 2.45 to 2.97 Å"}, "shortest_distances_of_other_pairs_Å": {"Sr–Zn": 3.28, "Sr–Ir": 3.29, "Sr–Sr": 3.79, "Zn–Ir": 3.92, "Ir–Ir": 3.92}, "lowest_mixture_of_other_formulas": [{"formula": "SrIrO3", "space_group": "Cmcm", "share_of_atoms": 0.5, "formation_energy_eV_per_atom": -1.845, "structure_is_by_analogy": true}, {"formula": "Sr2ZnIrO6", "space_group": "I4/m", "share_of_atoms": 0.5, "formation_energy_eV_per_atom": -2.009, "structure_is_from": "OQMD"}], "energy_above_that_mixture_meV_per_atom": 25}, "structure": {"cell": {"a": 5.622, "b": 5.577, "c": 7.848, "alpha": 89.3, "beta": 89.86, "gamma": 89.95}, "sites": [["Sr", "2i", 0.0052, 0.5235, 0.7591], ["Sr", "2i", 0.5028, 0.0203, 0.7591], ["Zn", "1a", 0, 0, 0], ["Ir", "1b", 0, 0, 0.5], ["Ir", "1e", 0.5, 0.5, 0], ["Ir", "1h", 0.5, 0.5, 0.5], ["O", "2i", 0.0494, 0.0045, 0.2583], ["O", "2i", 0.1943, 0.3038, 0.525], ["O", "2i", 0.2426, 0.2716, 0.9748], ["O", "2i", 0.2737, 0.7593, 0.9718], ["O", "2i", 0.3024, 0.8057, 0.5294], ["O", "2i", 0.439, 0.508, 0.2486]], "relaxed_in": "r²SCAN", "before_relaxation": {"source": "a calculated one from the Materials Project", "space_group": "P-1", "cell": {"a": 5.643, "b": 5.674, "c": 7.964, "alpha": 89.57, "beta": 89.91, "gamma": 89.95}, "sites": [["Sr", "2i", 0.0096, 0.5384, 0.7585], ["Sr", "2i", 0.4972, 0.0342, 0.7578], ["Zn", "1a", 0, 0, 0], ["Ir", "1b", 0, 0, 0.5], ["Ir", "1e", 0.5, 0.5, 0], ["Ir", "1h", 0.5, 0.5, 0.5], ["O", "2i", 0.0599, 0.007, 0.2594], ["O", "2i", 0.2016, 0.2971, 0.5365], ["O", "2i", 0.2251, 0.2902, 0.9704], ["O", "2i", 0.2926, 0.7761, 0.9675], ["O", "2i", 0.298, 0.799, 0.538], ["O", "2i", 0.4262, 0.5126, 0.2489]]}}, "notes_on_the_results": {"notes": ["The states at the Fermi level are averaged over about 0.1 eV. Its bands overlap so little that this average may be what gives it most of them, so they and the Sommerfeld coefficient are only rough.", "Through its 11 O, each Sr shares faces with 5 Sr, 2 Zn and 4 Ir, edges with 1 Sr and 2 Ir, and corners with 10 Sr. Through its 6 O, Zn shares faces with 8 Sr, and corners with 6 Ir. Through its 6 O, Ir1 shares faces with 4 Sr, edges with 4 Sr, and corners with 2 Zn and 4 Ir (Ir–O–Ir 152 to 153°). Through its 6 O, Ir2 shares faces with 8 Sr, and corners with 4 Zn and 2 Ir (Ir–O–Ir 160°). Through its 6 O, Ir3 shares faces with 4 Sr, edges with 4 Sr, and corners with 6 Ir (Ir–O–Ir 152 to 160°).", "It has no gap, as the valence and conduction bands overlap, by at least 0.15 eV.", "With spin–orbit coupling it has no gap, as the valence and conduction bands, of both spins together, overlap by at least 0.18 eV. Without it there is none, as they overlap by at least 0.15 eV. The two overlaps come from different k-points, so a change in them needn't all be the coupling's."]}, "run_times": {"relaxation_and_ground_state": ["The learned potential PET-MAD, first guess at the structure, which DFT may not use (20 atoms): 14 s on 4 vCPUs (Intel Xeon).", "Our DFT code, r²SCAN single point, 17 runs (spin-polarised): from 25 s (20 atoms, 36 k-points) to 8.9 min (40 atoms, 60 k-points, light settings) on 4 vCPUs, summing to 43 min.", "Our DFT code, r²SCAN single point, 12 runs: from 11 s (20 atoms, 108 k-points, light settings) to 5.2 min (40 atoms, 196 k-points, spin-polarised) on 16 vCPUs, summing to 9.9 min.", "Our DFT code, r²SCAN relaxation (20 atoms, 150 k-points, spin-polarised, 8 steps): 6 s on one H100 GPU.", "Our DFT code, r²SCAN relaxation (40 atoms, 100 k-points, spin-polarised, 6 steps): 3.3 min on 16 vCPUs (AMD EPYC).", "Our DFT code, r²SCAN single point with band energies (20 atoms, 392 k-points, bands at 454 k-points, spin-polarised): 5 s on one H100 GPU.", "Our DFT code, r²SCAN single point with band energies, 4 runs (20 atoms, 392 k-points, spin-polarised): from 34 s (bands at 15 k-points) to 72 s (bands at 74 k-points) on 16 vCPUs (AMD EPYC), summing to 3.5 min.", "Our DFT code, r²SCAN single point with density of states (20 atoms, 72 k-points, 576-point k-mesh for the density of states, spin-polarised): 20 s on 16 vCPUs (AMD EPYC).", "Our DFT code, r²SCAN+SOC single point with density of states (20 atoms, 72 k-points, 576-point k-mesh for the density of states): 3.8 min on 16 vCPUs (Intel Xeon).", "Our DFT code, r²SCAN+SOC single point with band energies (20 atoms, 72 k-points, bands at 20 k-points): 2.2 min on 4 vCPUs (AMD EPYC 9R45).", "Together these used 8.6 vCPU-hours and 11 s of an H100."]}}